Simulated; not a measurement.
{"series": "abstraction by a radical, as the reaction changes (crystal: Ge; face: (001)-2×1; cover of the other sites: H; at a surface Sn atom next to Ge)", "what_changes": "the reaction", "about": "These values are gathered from the members' own records, and the series may have further members that aren't given here. A pair of members is compared in the methods that have both. The methods disagree on it if two put it in opposite orders, each by more than any stated margin, and it's otherwise too close to tell if one is within that margin. Signs are counted likewise. A percentage is null where the mean size is within the margin. Agreement between methods doesn't show that they're right.", "quantities": [{"quantity": "the largest rise on the whole way from the reactants to the products, any desorption included, in eV", "methods_and_checks": ["Plane-wave PAW DFT on slabs in the DFT code, with no zero-point terms. A learned potential proposed the structures, r²SCAN+rVV10 converged them, and any other method is a single point on those. This sort of step missed our check against measurements. Against 3 measured activation energies for an H atom to take hydrogen from silicon or diamond, with zero-point terms added and the lowest of our mechanisms for each, r²SCAN+rVV10 was off by 0.15 eV on average (131% of their mean size), and too low in each. Most of that error is diamond's, as silicon has almost no barrier. RPBE has no dispersion term, so can put a state that dispersion binds, as it does a large adsorbed molecule, far too high. The methods' agreement is therefore also counted without it. A value “on a cluster” is a hybrid's on the slab, corrected to the named method on a cluster that is cut from it, and so isn't independent of that hybrid's."], "members": [{"member": "CH₃(g) + H* → CH₄(g)", "note": "A path with no barrier was found. The rise from the adsorbed complex is unknown."}, {"member": "Cl(g) + H* → HCl(g)", "note": "No saddle was found.", "r²SCAN+rVV10": 0.2, "CCSD(T) on a cluster": 0.18, "HSE06-D3(BJ)": 0.24, "rev-vdW-DF2": 0.17, "RPBE": 0.0, "ωB97M-V on a cluster": 0.19}, {"member": "GeH₃(g) + H* → GeH₄(g)", "note": "No saddle was found.", "r²SCAN+rVV10": 0.16, "CCSD(T) on a cluster": 0.2, "HSE06-D3(BJ)": 0.24, "rev-vdW-DF2": 0.14, "RPBE": 0.0, "ωB97M-V on a cluster": 0.2}, {"member": "H(g) + H* → H₂(g)", "note": "No saddle was found.", "r²SCAN+rVV10": 0.0}, {"member": "SiH₃(g) + H* → SiH₄(g)", "note": "No saddle was found.", "r²SCAN+rVV10": 0.22, "CCSD(T) on a cluster": 0.28, "HSE06-D3(BJ)": 0.33, "rev-vdW-DF2": 0.2, "RPBE": 0.0, "ωB97M-V on a cluster": 0.29}], "agreement": {"margin": 0.03, "all methods but CCSD(T) on a cluster and RPBE and ωB97M-V on a cluster": {"on_each_member's_sign": {"agree": 3, "disagree": 0}, "on_each_pair's_order": {"agree": 1, "disagree": 0, "too_close_to_tell": 2}}, "all methods": {"on_each_member's_sign": {"agree": 0, "disagree": 0, "too_close_to_tell": 3}, "on_each_pair's_order": {"agree": 0, "disagree": 0, "too_close_to_tell": 3}}, "HSE06-D3(BJ) against r²SCAN+rVV10": {"on_each_member's_sign": {"agree": 3, "disagree": 0}, "on_each_pair's_order": {"agree": 1, "disagree": 0, "too_close_to_tell": 2}, "mean_difference": 0.0767, "mean_absolute_difference_as_percent_of_the_mean_size": 39.7, "mean_absolute_difference_in_changes_between_members_as_percent_of_their_mean_size": 116.7}, "rev-vdW-DF2 against r²SCAN+rVV10": {"on_each_member's_sign": {"agree": 3, "disagree": 0}, "on_each_pair's_order": {"agree": 1, "disagree": 0, "too_close_to_tell": 2}, "mean_difference": -0.0233, "mean_absolute_difference_as_percent_of_the_mean_size": 12.1, "mean_absolute_difference_in_changes_between_members_as_percent_of_their_mean_size": 16.7}, "CCSD(T) on a cluster against r²SCAN+rVV10": {"on_each_member's_sign": {"agree": 3, "disagree": 0}, "on_each_pair's_order": {"agree": 1, "disagree": 0, "too_close_to_tell": 2}, "mean_difference": 0.0267, "mean_absolute_difference_as_percent_of_the_mean_size": 20.7, "mean_absolute_difference_in_changes_between_members_as_percent_of_their_mean_size": 133.3}, "RPBE against r²SCAN+rVV10": {"on_each_member's_sign": {"agree": 0, "disagree": 0, "too_close_to_tell": 3}, "on_each_pair's_order": {"agree": 0, "disagree": 0, "too_close_to_tell": 3}, "mean_difference": -0.193, "mean_absolute_difference_as_percent_of_the_mean_size": 100.0, "mean_absolute_difference_in_changes_between_members_as_percent_of_their_mean_size": 100.0}, "ωB97M-V on a cluster against r²SCAN+rVV10": {"on_each_member's_sign": {"agree": 3, "disagree": 0}, "on_each_pair's_order": {"agree": 1, "disagree": 0, "too_close_to_tell": 2}, "mean_difference": 0.0333, "mean_absolute_difference_as_percent_of_the_mean_size": 20.7, "mean_absolute_difference_in_changes_between_members_as_percent_of_their_mean_size": 133.3}}}, {"quantity": "the reaction energy, in eV", "methods_and_checks": ["Plane-wave PAW DFT on slabs in the DFT code, with no zero-point terms. A learned potential proposed the structures, r²SCAN+rVV10 converged them, and any other method is a single point on those. This sort of step missed our check against measurements. Against 3 measured activation energies for an H atom to take hydrogen from silicon or diamond, with zero-point terms added and the lowest of our mechanisms for each, r²SCAN+rVV10 was off by 0.15 eV on average (131% of their mean size), and too low in each. Most of that error is diamond's, as silicon has almost no barrier. RPBE has no dispersion term, so can put a state that dispersion binds, as it does a large adsorbed molecule, far too high. The methods' agreement is therefore also counted without it. A value “on a cluster” is a hybrid's on the slab, corrected to the named method on a cluster that is cut from it, and so isn't independent of that hybrid's."], "members": [{"member": "CH₃(g) + H* → CH₄(g)", "note": "Its own record lists a doubt.", "r²SCAN+rVV10": -1.84, "CCSD(T) on a cluster": -1.88, "HSE06-D3(BJ)": -1.93, "rev-vdW-DF2": -2.06, "RPBE": -2.04, "ωB97M-V on a cluster": -1.92}, {"member": "Cl(g) + H* → HCl(g)", "r²SCAN+rVV10": -1.77, "CCSD(T) on a cluster": -1.62, "HSE06-D3(BJ)": -1.74, "rev-vdW-DF2": -1.88, "RPBE": -1.87, "ωB97M-V on a cluster": -1.69}, {"member": "GeH₃(g) + H* → GeH₄(g)", "r²SCAN+rVV10": -0.92, "CCSD(T) on a cluster": -0.91, "HSE06-D3(BJ)": -0.91, "rev-vdW-DF2": -1.01, "RPBE": -0.99, "ωB97M-V on a cluster": -0.88}, {"member": "H(g) + H* → H₂(g)", "r²SCAN+rVV10": -1.83, "CCSD(T) on a cluster": -1.77, "HSE06-D3(BJ)": -1.71, "rev-vdW-DF2": -2.03, "RPBE": -1.96, "ωB97M-V on a cluster": -1.75}, {"member": "SiH₃(g) + H* → SiH₄(g)", "r²SCAN+rVV10": -1.16, "CCSD(T) on a cluster": -1.21, "HSE06-D3(BJ)": -1.17, "rev-vdW-DF2": -1.28, "RPBE": -1.26, "ωB97M-V on a cluster": -1.26}], "agreement": {"margin": 0.03, "all methods but CCSD(T) on a cluster and RPBE and ωB97M-V on a cluster": {"on_each_member's_sign": {"agree": 5, "disagree": 0}, "on_each_pair's_order": {"agree": 8, "disagree": 0, "too_close_to_tell": 2}}, "all methods": {"on_each_member's_sign": {"agree": 5, "disagree": 0}, "on_each_pair's_order": {"agree": 8, "disagree": 0, "too_close_to_tell": 2}}, "HSE06-D3(BJ) against r²SCAN+rVV10": {"on_each_member's_sign": {"agree": 5, "disagree": 0}, "on_each_pair's_order": {"agree": 8, "disagree": 0, "too_close_to_tell": 2}, "mean_difference": 0.012, "mean_absolute_difference_as_percent_of_the_mean_size": 3.5, "mean_absolute_difference_in_changes_between_members_as_percent_of_their_mean_size": 18.3}, "rev-vdW-DF2 against r²SCAN+rVV10": {"on_each_member's_sign": {"agree": 5, "disagree": 0}, "on_each_pair's_order": {"agree": 9, "disagree": 0, "too_close_to_tell": 1}, "mean_difference": -0.148, "mean_absolute_difference_as_percent_of_the_mean_size": 9.8, "mean_absolute_difference_in_changes_between_members_as_percent_of_their_mean_size": 13.9}, "CCSD(T) on a cluster against r²SCAN+rVV10": {"on_each_member's_sign": {"agree": 5, "disagree": 0}, "on_each_pair's_order": {"agree": 9, "disagree": 0, "too_close_to_tell": 1}, "mean_difference": 0.026, "mean_absolute_difference_as_percent_of_the_mean_size": 4.1, "mean_absolute_difference_in_changes_between_members_as_percent_of_their_mean_size": 19.9}, "RPBE against r²SCAN+rVV10": {"on_each_member's_sign": {"agree": 5, "disagree": 0}, "on_each_pair's_order": {"agree": 9, "disagree": 0, "too_close_to_tell": 1}, "mean_difference": -0.12, "mean_absolute_difference_as_percent_of_the_mean_size": 8.0, "mean_absolute_difference_in_changes_between_members_as_percent_of_their_mean_size": 11.6}, "ωB97M-V on a cluster against r²SCAN+rVV10": {"on_each_member's_sign": {"agree": 5, "disagree": 0}, "on_each_pair's_order": {"agree": 9, "disagree": 0, "too_close_to_tell": 1}, "mean_difference": 0.004, "mean_absolute_difference_as_percent_of_the_mean_size": 5.1, "mean_absolute_difference_in_changes_between_members_as_percent_of_their_mean_size": 20.7}}}]}